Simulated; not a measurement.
{"formula": "PuAl4", "space_group": "Imma", "property": "Bader charges", "method": {"name": "r²SCAN, with Bader's analysis of the density", "program": "our DFT code", "known_error": "In our tests on over 100 crystals, our DFT code's and VASP's mean charges of an element differed by 0.01 e in the median, and by about 0.3 e at most, in perchlorates, where our DFT code's match a calculation with all the electrons."}, "notes": ["Sites are numbered by element in the order of the structure's list, and are given only where an element's atoms differ by 0.05 e or more.", "A Bader charge is not an oxidation state: in a salt it's usually smaller, and in an alloy it also counts how the atoms share the space.", "Our own script averages the atoms' charges, and gives any maximum of the density on a bond between two like atoms of a non-metal or metalloid to those atoms.", "Electrons between the atoms, as in an electride, count as an atom's unless the density has a maximum there.", "The values leave out spin–orbit coupling.", "The remaining notes are on the crystal's structure and ground state.", "A partly filled 5f shell has several states in r²SCAN, and a calculation can end in one that is up to 0.1 eV per atom above the lowest, with another gap and another ranking of the magnetic orders. In our tests, r²SCAN's volumes for metals with moments on plutonium ran from 6% too small to 10% too large.", "The ground state's moments on plutonium are the spins alone, without the orbital moments that spin–orbit coupling brings. The real moments on plutonium, and their order, may be quite different, and in many such metals they vanish.", "DFT can miss strong correlation in the 5f bands of plutonium, so the real states at the Fermi level may be quite different.", "r²SCAN can give a metal moments that are too large, or that the real one lacks, and can choose the wrong order."], "caution": "The crystal's structure or ground state is in some doubt; see the notes after the results.", "values": {"mean_charges_e": {"Pu": 0.72, "Al": -0.18}, "charges_of_unlike_sites_e": {"Al1": -0.12, "Al2": 0.02, "Al3": -0.31}, "mean_basin_volumes_Å3": {"Pu": 22.5, "Al": 17.9}}, "structure": {"cell": {"a": 4.385, "b": 6.245, "c": 13.735}, "sites": [["Pu", "4e", 0, 0.25, 0.3882], ["Al", "4a", 0, 0, 0], ["Al", "4e", 0, 0.25, 0.6136], ["Al", "8h", 0, 0.0293, 0.8019]], "relaxed_in": "r²SCAN", "starting_structure": "a calculated one from the Materials Project"}, "ground_state": {"method": "r²SCAN", "program": "our DFT code", "energy_above_hull_meV_per_atom": 2, "magnetic_order": "antiferromagnetic"}, "notes_on_the_results": {"notes": ["The remaining notes are on the crystal's structure and ground state.", "Learned potentials relaxed some other structures of this formula and put them higher, and DFT didn't calculate them, so one may still be lower.", "In its magnetic order, a distortion strains the crystal by up to 0.3% and shifts atoms by up to 0.02 Å, which is averaged out in the structure that is given."]}, "run_times": {"this_property": ["Our DFT code, r²SCAN single point with Bader charges (20 atoms, 294 k-points, spin-polarised): 88 s on 16 vCPUs (AMD EPYC)."]}}